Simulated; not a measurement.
{"title": "A matched pair for the selective deposition of Mo: MoCl₅, with BuSH as the inhibitor, on Co(0001) and on SiO₂", "precursor": "MoCl₅ [molybdenum pentachloride]", "inhibitor": "BuSH [butanethiol]", "co-reactant": "H₂ [hydrogen]", "series": ["Selective deposition: MoCl₅ [molybdenum pentachloride], after BuSH [butanethiol], on two surfaces. The first is each member in turn, and the second is amorphous SiO₂ with 4.1 OH per nm²", "Selective deposition: each precursor, after BuSH [butanethiol], on two surfaces. The first is bare Co(0001), and the second is amorphous SiO₂ with 4.1 OH per nm²", "Selective deposition: MoCl₅ [molybdenum pentachloride], after each inhibitor, on two surfaces. The first is bare Co(0001), and the second is amorphous SiO₂ with 4.1 OH per nm²"], "method": "Plane-wave PAW DFT, on periodic slabs. Learned potentials quenched any glass and proposed the poses and paths, and r²SCAN+rVV10 refined the lowest, so it gives the structures, bond lengths and charges. The other functionals' energies are single points on those structures, with hybrids only where the slab has a gap. A lower pose or path may exist, and only a few sorts of first reaction were searched. On a layer those were up to three sorts at what is left of the surface, and one attack on the inhibitor.", "known_errors": "Such calculations failed our test of whether they predict a measured selectivity. A kinetic rule, which we fixed beforehand, turned their energies into a call of growth on one surface, on the other, or with no selectivity. It was right for 22 of 50 published cases (44%), where always saying “no selectivity” is right for 25. Of the 25 selective cases it got 6 and had 3 backwards, and it called 9 of the other 25 selective. Where all the functionals agreed it was right for 19 of 38. On 24 further cases it got 11, as does that same guess. This tests the slabs, the energies and that rule together, and says nothing of any one energy's accuracy. The simpler comparisons of rates that are given here weren't tested themselves, and neither they nor the methods' agreement should be read as a forecast of whether or where a film grows. Each surface is one small, ideal patch, which is taken to stay as it is. A rate is that of the most reactive site that was found, however scarce, so a face with few such sites can seem as reactive as one with many. Steps, grain boundaries, dirt, later reactions, the precursor's decomposition in the gas and the growth of nuclei are left out, so a ratio of first steps' rates isn't a film's selectivity. This method's transition states missed our check against measurements: r²SCAN+rVV10 put 18 of 19, mostly of small molecules on silicon and metals, lower against the gas than experiments do, and was off by 0.38 eV on average (76% of their mean size, or 3.7 decades in a rate at 250 °C), and rev-vdW-DF2 by 0.30 eV (59%). A second check judged r²SCAN+rVV10's mean errors by pass marks that we fixed beforehand. Its measurements are mostly of small molecules, and its desorptions mostly of weakly bound ones, near 200 K. The 55 free-energy barriers to desorption from metals were 22% off, mostly too high, which passes, but is no better than guessing one value for all (rev-vdW-DF2 was 30% off, mostly too low, and misses). Without Au and Ag r²SCAN+rVV10's error is 32%, which would miss. The 31 on bare oxides and graphite were 18% off, which passes (rev-vdW-DF2 was 29% off, and misses). The 20 prefactors of desorption were 1.5 decades off, mostly too high, which only just passes, but is no better than guessing one value for all. The 16 free-energy barriers to a first reaction on metals were 26% off, mostly too low, which misses (rev-vdW-DF2 was 26% off, mostly too low, and misses). The 14 free-energy barriers to a layer's decomposition on metals were 51% off, mostly too high, which misses, and is no better than guessing one value for all (rev-vdW-DF2 was 50% off, and misses). The worst was four times too high, in a perfect layer that left its fragments no free site, and 3 more layers gave no value. The 10 chances that a precursor reacts at a collision were 4.2 decades off, too high in 8, which misses, and is no better than guessing one value for all (rev-vdW-DF2 was 4.0 decades off, too high in 8, and misses). About half of those references are our estimates from the dose that saturates a face, whereas the calculation is for its best site. The 12 chances that H₂ or CH₄ reacts at a collision with a metal were 1.6 decades off, too high in 12, which passes (rev-vdW-DF2 was 1.0 decades off, too high in 10, and passes). The 43 full layers' densities were 27% off, which misses. On metals the outcome was right for 42 of 43 molecules that react on heating, and 18 of 27 that leave whole, which misses. Another 5 of its slowest cases hadn't ended. No rate was checked for a precursor of Mo, Ru or Hf, on a native oxide, or for any precursor on a layer. The SiO₂ slab isn't in its lowest form. The values here count from the slab as it was prepared, unless they say otherwise.", "definitions": "Energies are electronic ones, in eV, with no zero-point term. A binding energy, a top and a reaction energy count from the surface and the molecule apart, and are negative where they lie lower. A reaction's top is its highest saddle, or what stands in for one, and its products may lie higher still. Its barrier is that top above the whole molecule's bound state, as it's given. No barrier was searched between that state and the gas or a path's start, so the desorption barrier is taken as the binding's size. A reaction's values are those of the site where its path was followed, and its product may lie lower at another. A table of the fastest reaction's rates takes each method's own fastest at each temperature. But on a layer each reaction's way in from the gas was followed too, and gives the top where it's the harder step. A layer's loss counts from the intact layer, with any co-reactant apart. It's that of one of the better-held molecules, so a weaker one may go sooner, and the last ones later. A method that has no value for it is given r²SCAN+rVV10's in the fates. Those and the uptakes are a freshly dosed layer's, before any co-reactant. A star marks what is bound to the surface, and ·H a molecule or ligand that has taken up a hydrogen.", "rates": {"about": "Rates are by transition-state theory, from each named method's energies on r²SCAN+rVV10's structures, with a value for each temperature. The spread is the range of the methods' logarithms. rev-vdW-DF2 and optB88-vdW are close kin, so their agreement shows little. Gases are ideal, with their translation, rigid rotation, symmetry number and spin. Calculated vibrations are r²SCAN+rVV10's harmonic ones, of the whole molecule and of the surface's light atoms that it engages. A small imaginary one counts as real, and any under 50 cm⁻¹ is raised to that. Estimated vibrations come from a rule of ours, which turns a gas's rigid motions into soft vibrations and is fitted to calculated ones, so their prefactors are only typical ones. On 919 calculated states, most of them outside that fit, it misses the free energy's thermal part by 12% on average (about 13-fold in a rate at 280 °C), and by far more with bulky ligands, so it's shifted to match a like calculated state where there is one. Every site is taken to cover 0.2 nm², to match the calculated one, to ignore its neighbours and to trap each molecule that strikes it while it's empty. Desorption follows from that by detailed balance. “At once” marks a constant over kT/h, about 10¹³ s⁻¹, where this theory fails and no spread is given. A reaction's rate is how fast an unreacted site is converted for good, if that were its only reaction. A product can fall back until its by-product leaves, or until a further step uses it up, which is assumed to take a second. Only the time that a site spends unreacted is counted, so a rate can exceed that step's. A reaction with no barrier, whose product lies below the bound molecule, is taken straight from the gas, with no wait as that molecule, so its rate is an upper limit. A layer's group that leaves as a molecule counts as lost only once it's in the gas. An H atom that splits off an arriving molecule on a metal is assumed not to return. The rate includes the wait for a molecule, so it can't exceed the collisions, and methods that all reach that limit may still differ on the barrier. Tunnelling, other conformers and a weakly bound molecule's free gliding are left out, so the spread isn't the whole error. These are single steps on an ideal face, and not rates of growth.", "celsius": [250, 400, 550], "pressures_Pa": {"precursor": 10, "inhibitor": 100, "co-reactant": 100}}, "surfaces": {"Co(0001)": {"is": "bare Co(0001)", "work_function_eV": {"r²SCAN+rVV10": 5.11}}, "SiO₂": {"is": "amorphous SiO₂ with 4.1 OH per nm²", "note": "This is one patch of 1.5 nm² of one glass, whose sites differ from each other and from other patches'. It has strained small rings, and hollows about 5 Å deep.", "slab's_band_edges_from_the_vacuum_eV": {"r²SCAN+rVV10": {"highest_filled": -8.15, "lowest_empty": -1.93}, "HSE06-D3(BJ)": {"highest_filled": -9.09, "lowest_empty": -1.75}}}}, "precursor_on_the_clean_surfaces": {"Co(0001)": {"cell": "0.84 nm², 64 atoms before the gas, 3×3 k-points and 510 eV", "doubts": ["Some of these results are doubtful; see the notes after them."], "whole_molecule": {"held_by": "3 bonds between its Mo and the face's Co and 10 bonds between its Cl and the face's Co", "shortest_distances_Å": {"its Mo to the face's Co": 2.64, "its Cl to the face's Co": 2.32}, "its_most_stretched_bond": "Mo–Cl, by 22%", "bader_charge_of_the_bound_molecule_e": -1.38, "binding_energy_eV": {"r²SCAN+rVV10": -4.72, "rev-vdW-DF2": -3.93, "optB88-vdW": -3.9, "spread": "0.82 eV (17%)"}, "vibrations": "calculated", "desorption": {"log10_prefactor_per_second_at_400_C": 17.1, "log10_rate_constant_per_second": {"r²SCAN+rVV10": [-27.1, -17.2, -11.0], "rev-vdW-DF2": [-19.4, -11.3, -6.1], "optB88-vdW": [-19.2, -11.0, -5.9], "spread": [7.9, 6.2, 5.1]}}}, "fastest_reaction_by_r²SCAN+rVV10_at_400_C": {"equation": "MoCl₅ → MoCl₄* + Cl*", "doubts": ["Some of these results are doubtful; see the notes after them."], "sort": "scission of its Mo–Cl bond", "bader_charge_of_the_gas's_atoms_at_its_end_e": -1.61, "reaction_energy_eV": {"r²SCAN+rVV10": -5.56, "rev-vdW-DF2": -4.76, "optB88-vdW": -4.7, "spread": "0.86 eV (15%)"}, "vibrations": "calculated", "notes_on_the_results": {"doubts": ["No barrier was found on the path to its product, so its rate is an upper limit.", "Its reaction energy is that of a lower form of the product, to which no way was calculated."]}}, "notes_on_the_results": {"doubts": ["The bound molecule has a bond far longer than in the gas (Mo–Cl, by 22%), so it's only loosely called whole."]}}, "SiO₂": {"cell": "1.45 nm², 101 atoms before the gas, 1×1 k-points and 540 eV", "whole_molecule": {"held_by": "1 bond between its Mo and the face's O and 1 hydrogen bond between its Cl and the face's H", "shortest_distances_Å": {"its Mo to the face's O": 2.28, "its Cl to the face's H": 2.11}, "bader_charge_of_the_bound_molecule_e": -0.04, "binding_energy_eV": {"r²SCAN+rVV10": -1.08, "rev-vdW-DF2": -0.9, "optB88-vdW": -1.18, "HSE06-D3(BJ)": -1.15, "spread": "0.28 eV (26%)"}, "vibrations": "calculated", "desorption": {"log10_prefactor_per_second_at_400_C": 17.6, "log10_rate_constant_per_second": {"r²SCAN+rVV10": [8.3, 10.4, 11.7], "rev-vdW-DF2": [10.0, 11.7, 12.8], "optB88-vdW": [7.4, 9.7, 11.1], "HSE06-D3(BJ)": [7.6, 9.9, 11.3], "spread": [2.6, 2.0, 1.7]}}}, "fastest_reaction_by_r²SCAN+rVV10_at_400_C": {"equation": "O–H* + MoCl₅ → O–MoCl₄* + HCl", "doubts": ["Some of these results are doubtful; see the notes after them."], "sort": "exchange of its Cl with the face's O–H", "lengths_at_its_top_Å": {"O–H, parting": 1.83, "H–Cl, forming": 1.31, "Mo–O, forming": 1.96}, "reaction_energy_with_the_by_product_in_the_gas_eV": {"r²SCAN+rVV10": -0.2, "rev-vdW-DF2": -0.15, "optB88-vdW": -0.4, "HSE06-D3(BJ)": -0.35, "spread": "0.25 eV (125%)"}, "the_same_with_the_product_settled_to_a_lower_form_which_the_rates_do_not_use_eV": {"r²SCAN+rVV10": -0.67, "rev-vdW-DF2": -0.5, "optB88-vdW": -0.65, "HSE06-D3(BJ)": -0.72, "spread": "0.22 eV (33%)"}, "desorption_barrier_of_the_by_product_eV": {"r²SCAN+rVV10": 0.34, "rev-vdW-DF2": 0.31, "optB88-vdW": 0.4, "HSE06-D3(BJ)": 0.37, "spread": "0.09 eV (26%)"}, "vibrations": "calculated", "log10_prefactor_per_second_at_400_C": 13.3, "notes_on_the_results": {"doubts": ["Another proposed path, which might be lower, came to nothing in DFT."]}}, "other_reactions": [{"equation": "MoCl₅ → MoCl₄* + Cl*", "no_result": "DFT followed it, but its top, its product or its rate was unsound, so its values are left out. As calculated it wasn't clearly faster than those that are given, though it might be."}]}}, "inhibitor_on_the_clean_surfaces": {"Co(0001)": {"cell": "0.84 nm², 64 atoms before the gas, 3×3 k-points and 510 eV", "whole_molecule": {"held_by": "2 bonds between its S and the face's Co", "shortest_distances_Å": {"its S to the face's Co": 2.2}, "bader_charge_of_the_bound_molecule_e": -0.09, "binding_energy_eV": {"r²SCAN+rVV10": -1.6, "rev-vdW-DF2": -1.4, "optB88-vdW": -1.4, "spread": "0.20 eV (13%)"}, "vibrations": "calculated", "desorption": {"log10_prefactor_per_second_at_400_C": 17.7, "log10_rate_constant_per_second": {"r²SCAN+rVV10": [3.3, 6.5, 8.5], "rev-vdW-DF2": [5.2, 8.0, 9.8], "optB88-vdW": [5.2, 8.0, 9.8], "spread": [1.9, 1.5, 1.3]}}}, "fastest_reaction_by_r²SCAN+rVV10_at_400_C": {"equation": "BuSH → SBu* + H*, by S–H scission", "sort": "scission of its S–H bond", "lengths_at_its_top_Å": {"S–H, parting": 1.42}, "bader_charge_of_the_gas's_atoms_at_its_end_e": -0.77, "vibrations": "calculated", "log10_prefactor_per_second_at_400_C": 12.4}}, "SiO₂": {"cell": "1.45 nm², 101 atoms before the gas, 1×1 k-points and 540 eV", "whole_molecule": {"held_by": "2 hydrogen bonds between its S and the face's H", "shortest_distances_Å": {"its S to the face's H": 2.17}, "bader_charge_of_the_bound_molecule_e": 0.09, "binding_energy_eV": {"r²SCAN+rVV10": -0.94, "rev-vdW-DF2": -0.9, "optB88-vdW": -1.14, "HSE06-D3(BJ)": -1.03, "ωB97M-V": -0.94, "spread": "0.24 eV (26%)"}, "vibrations": "calculated", "desorption": {"log10_prefactor_per_second_at_400_C": 17.2, "log10_rate_constant_per_second": {"r²SCAN+rVV10": [9.5, 11.2, 12.3], "rev-vdW-DF2": [9.9, 11.6, 12.6], "optB88-vdW": [7.5, 9.7, 11.1], "HSE06-D3(BJ)": [10.6, 11.8], "ωB97M-V": [9.5, 11.3, 12.3]}}}, "fastest_reaction_by_r²SCAN+rVV10_at_400_C": {"equation": "OH* + BuSH → SBu* + H₂O", "sort": "condensation of its S–H with the face's O–H group", "lengths_at_its_top_Å": {"S–H, parting": 1.68, "Si–O, parting": 1.74, "H–O, forming": 1.16, "Si–S, forming": 2.47}, "desorption_barrier_of_the_by_product_eV": {"r²SCAN+rVV10": 0.2, "rev-vdW-DF2": 0.06, "optB88-vdW": 0.13, "HSE06-D3(BJ)": 0.06, "ωB97M-V": 0.17, "spread": "0.14 eV (70%)"}, "vibrations": "calculated", "log10_prefactor_per_second_at_400_C": 11.9}, "other_reactions": [{"equation": "BuSH → SBu* + H*, by S–H scission, opening one of the face's Si–O bonds", "notes_on_the_results": {"doubts": ["At 400 °C its product mostly falls back.", "A path with a saddle 0.12 eV lower was passed over, for its poorer product or its other stages."]}}]}}, "inhibitor_layers": {"Co(0001)": {"form": "a layer of C₄H₉S from BuSH, held by S–Co bonds (BuSH → C₄H₉S* + ½ H₂)", "molecules_in_the_cell": 9, "molecules_per_nm2": 6.1, "height_Å": 7.9, "bonds_to_the_face": {"S–Co": {"for_each_molecule": 2.9, "mean_Å": 2.28}}, "share_of_the_face_hidden_from_above": 0.99, "widest_opening_from_above_Å": 0.3, "widest_opening_with_one_missing_Å": 2.7, "energy_of_adding_the_first_eV": {"rev-vdW-DF2": -1.96, "optB88-vdW": -1.96}, "loss_by_heat": {"equation": "C₄H₉S* → C₄H₉* + S*", "doubts": ["Some of these results are doubtful; see the notes after them."], "reaction_energy_eV": {"r²SCAN+rVV10": 0.88, "rev-vdW-DF2": 0.88, "optB88-vdW": 0.83, "spread": "0.05 eV (6%)"}, "vibrations": "calculated and estimated", "log10_rate_of_crossing_its_top_per_molecule_per_second": {"r²SCAN+rVV10": [6.2, 7.5], "rev-vdW-DF2": [4.6, 6.5, 7.8], "optB88-vdW": [4.8, 6.7, 7.9]}, "notes_on_the_results": {"doubts": ["By r²SCAN+rVV10 at 400 °C its product mostly falls back, so its rate of crossing is an upper limit on its decomposing by this path.", "In C₄H₉S* → C₄H₉* + S* nothing was followed to the gas. Its products lie where the path ended, which may be far above their lowest places. So the molecule may decompose nearly as fast as it crosses that top."]}}, "loss_by_H₂": {"equation": "C₄H₉S* + H₂ → BuSH + H*", "doubts": ["Some of these results are doubtful; see the notes after them."], "reaction_energy_with_the_by_product_in_the_gas_eV": {"r²SCAN+rVV10": 1.58, "rev-vdW-DF2": 1.6, "optB88-vdW": 1.83, "spread": "0.25 eV (16%)"}, "vibrations": "calculated", "log10_rate_per_molecule_per_second": {"r²SCAN+rVV10": [-6.8, -4.3, -2.7], "rev-vdW-DF2": [-7.1, -4.5, -2.9], "optB88-vdW": [-8.4, -4.9, -3.1], "spread": [1.6, 0.6, 0.4]}, "notes_on_the_results": {"doubts": ["Its saddle is very loose, or another motion's.", "This is of H₂'s binding. No bound state of the whole molecule was found."]}}}, "SiO₂": {"form": "a layer of C₄H₉S from BuSH, held by S–Si bonds, in place of some of the face's OH (BuSH + OH* → C₄H₉S* + H₂O)", "molecules_in_the_cell": 5, "molecules_per_nm2": 3.4, "height_Å": 3.5, "bonds_to_the_face": {"S–Si": {"for_each_molecule": 1.0, "mean_Å": 2.11}}, "share_of_the_face_hidden_from_above": 0.94, "widest_opening_from_above_Å": 1.6, "widest_opening_with_one_missing_Å": 2.4, "face's_protons_left_in_the_cell": {"O–H": 1}, "energy_of_adding_the_first_eV": {"r²SCAN+rVV10": 0.24, "rev-vdW-DF2": 0.19, "optB88-vdW": 0.06, "HSE06-D3(BJ)": 0.06, "ωB97M-V": 0.2, "spread": "0.18 eV (75%)"}, "notes_on_the_results": {"doubts": ["By r²SCAN+rVV10 this form wouldn't be taken up in 100 s at 100 Pa and then stay for a second, between 100 and 300 °C, so the layer may not form.", "At 200 °C, with the inhibitor at 100 Pa and what it gives off at 0.1 Pa, this layer's free energy is about 1.7 eV a cell above that of the clean face, by r²SCAN+rVV10 and a lone molecule's thermal terms. So it would fill only with more of the inhibitor, or less of that gas."]}}}, "precursor_on_a_full_layer": {"Co(0001)": {"note": "These take the layer as given, though r²SCAN+rVV10 doesn't show it to stay at 250 or 400 or 550 °C.", "cell": "1.47 nm², with 238 atoms in the slab and its layer, 2×2 k-points and a cutoff of 510 eV", "doubts": ["Some of these results are doubtful; see the notes after them."], "whole_molecule": {"held_by": "the charge that it has traded with the surface, with no bond or hydrogen bond, going by distances", "shortest_distances_Å": {"its Cl to an inhibitor's H": 2.83}, "height_of_its_Mo_above_the_undisturbed_layer's_highest_heavy_atom_Å": 3.5, "bader_charge_of_the_bound_molecule_e": -0.55, "binding_energy_eV": {"r²SCAN+rVV10": -1.23, "rev-vdW-DF2": -1.01, "optB88-vdW": -1.2, "spread": "0.22 eV (18%)"}, "vibrations": "estimated", "desorption": {"log10_prefactor_per_second_at_400_C": 16.8, "log10_rate_constant_per_second": {"r²SCAN+rVV10": [6.4, 8.7, 10.2], "rev-vdW-DF2": [8.5, 10.4, 11.5], "optB88-vdW": [6.7, 9.0, 10.4], "spread": [1.7, 1.3]}}}, "notes_on_the_results": {"doubts": ["The bound precursor is partly or wholly an ion, with no bond to the face or the layer. Such ions repel, so this binding holds only for about one to a cell, and doesn't show that they would fill the sites. No hybrid checked that transfer of charge, which semilocal functionals tend to overstate."]}}, "SiO₂": "It wasn't calculated, since this layer isn't shown to stay at any of these temperatures, by any of the methods."}, "precursor_on_a_layer_with_one_molecule_missing": {"SiO₂": "It wasn't calculated, since this layer isn't shown to stay at any of these temperatures, by any of the methods."}, "comparison": {"about": "These are calculated steps on ideal slabs, and no forecast of whether or where a film grows, even where the methods agree. A rule that we built on such steps called 22 of 50 published cases of selective deposition rightly (44%), where always saying “no selectivity” gets 25. What follows comes from the same states as the rates above. The precursor's uptake is how often an empty site gains it for at least a second. Where the bound molecule stays that long, every collision is assumed to count, less any that a calculated saddle before that state turns back. Otherwise it's the collisions times the chance of its likeliest reaction that leaves its central atom there. It has a range where a product can fall back or carry that atom off, or where the whole molecule, if it ignored its neighbours, would fill most sites but leaves within a second, as the further step that uses that state up takes a second or no time. Where r²SCAN+rVV10 has a by-product leave within that second, its calculated exit is the further step, and gives no range. By our own criterion the inhibitor stays where a lone molecule takes the layer's form within 100 s at 100 Pa, and then can't return to the gas within a second. A form that loses an H to a metal, or an acidic one to a bare metallic nitride's N or a metal's adsorbed O (whose hop to the metal is assumed), stays instead unless it's over 0.2 eV uphill in free energy, with that H adsorbed or gone as H₂ at 0.1 Pa, and always where we lack the H's energy. The layer is then taken to be complete, unless heat removes one of its molecules, or takes one over the top of a scission on a metal (other than a β hydrogen's), within a second, which may only thin it, and the precursor then has no rate. Nor has it where a form that wouldn't last crosses such a top, or loses one of two fragments other than H, sooner than it returns to the gas. Otherwise, where no form stays the surface is taken to be clean, though a few molecules may still break there, and where only another form does, whose layer wasn't calculated, the precursor has no rate. A layer is full by our own cut-off on what a further molecule gains, and a missing molecule's site is as it was before the inhibitor came. Further bonds, cross-links and reactions of a molecule's leftover ligands are left out, and only a few sorts of loss were searched. A form that has given off a by-product is assumed not to return, though on a hydroxylated oxide it might, by taking a neighbouring OH's proton.", "the_inhibitor's_fate": {"Co(0001)": {"r²SCAN+rVV10": ["thins or decomposes", "thins or decomposes", "thins or decomposes"], "rev-vdW-DF2": ["thins or decomposes", "thins or decomposes", "thins or decomposes"], "optB88-vdW": ["thins or decomposes", "thins or decomposes", "thins or decomposes"]}, "SiO₂": {"r²SCAN+rVV10": ["reacts too slowly to stay", "reacts too slowly to stay", "reacts too slowly to stay"], "rev-vdW-DF2": ["reacts too slowly to stay", "reacts too slowly to stay", "reacts too slowly to stay"], "optB88-vdW": ["reacts too slowly to stay", "reacts too slowly to stay", "reacts too slowly to stay"], "HSE06-D3(BJ)": ["reacts too slowly to stay", "reacts too slowly to stay", "reacts too slowly to stay"], "ωB97M-V": ["reacts too slowly to stay", "reacts too slowly to stay", "reacts too slowly to stay"]}}, "log10_of_the_precursor's_uptake_on_Co(0001)_over_that_on_SiO₂": {"without the inhibitor": {"r²SCAN+rVV10": [1.0, 1.8, 2.2], "rev-vdW-DF2": [2.0, 2.5, 2.8], "optB88-vdW": [0.0, 0.4, 1.0], "spread": [2.0, 1.8]}}, "at_400_C": {"the inhibitor": "By r²SCAN+rVV10, on Co(0001) the inhibitor thins or decomposes, and on SiO₂ it reacts too slowly to stay. On Co(0001) heat breaks up a better-held molecule of the layer in very roughly 10^-6 s (C₄H₉S* → C₄H₉* + S*, +0.9 eV), though its fragments may rejoin. What that leaves can differ from the calculated gap.", "without the inhibitor": "By r²SCAN+rVV10, on Co(0001) the precursor binds by 4.7 eV and stays, and is assumed to be taken up at every collision, which is an upper limit, as any barrier on its way in is left out. On Co(0001) its bound state already has a bond far longer than in the gas, and so is partly reacted. On SiO₂ the precursor is taken up by reacting (O–H* + MoCl₅ → O–MoCl₄* + HCl), at about 10^2 s⁻¹. On SiO₂ that reaction may have an easier way than the one that is given, so the rate may be too low. Its calculated uptake is at least tenfold faster on Co(0001) by r²SCAN+rVV10 and rev-vdW-DF2, but within tenfold on the two by optB88-vdW. It's over 1 s⁻¹ on both by all 3 methods."}}, "run_times": {"about": "Measured hours of all the calculations that this pair draws on, most of which other records share. A card is a GPU.", "programs": ["dft", "dft", "PET-MAD-S 1.6.0", "PET-OMat-S 1.0.0", "simple-dftd3 1.7"], "r²SCAN+rVV10": {"core_hours": 3565.27}, "rev-vdW-DF2": {"core_hours": 168.08}, "optB88-vdW": {"core_hours": 165.0}, "HSE06-D3(BJ)": {"core_hours": 1.54, "card_hours": 0.15}, "ωB97M-V": {"core_hours": 0.53, "card_hours": 0.15}, "searches, and other runs": {"core_hours": 794.21, "card_hours": 0.24}}}